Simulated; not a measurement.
{"material": "amorphous Ta₀.₆La₀.₄O₁.₈N₀.₂ on Si", "family": "amorphous insulators on silicon, germanium and other cubic channels", "design": {"channel": "Si", "host": "Ta", "guest": "La", "share": 0.4, "nitrogen": 0.1}, "what": "one periodic stack of amorphous Ta₀.₆La₀.₄O₁.₈N₀.₂ and Si(001), with two interfaces", "formula": "La14Ta21N9O76Si88", "method": "A stack is periodic, with two abrupt interfaces on Si(001), and has no native oxide, interlayer, hydrogen or fixed charge. The insulator has just enough extra anions to take the electrons of the faces' cut bonds. The insulator was melted and quenched between the faces by the learned potential PET-MAD, with every mass set to 25 u, under restraints that keep the channel whole, its back bonds free of anions, the anions apart and the film unpolarised. Then r²SCAN relaxed it for up to about eight steps at one k-point, with the channel's inner planes held, and lined up the two sides by the potentials at their atoms. The insulator's edges are medians over 6 cells of the glass alone, which PET-MAD quenched and r²SCAN relaxed. They are from PBE0 with 1/ε∞ of exact exchange, in one snapshot of PET-MAD's zero-point and 300 K vibrations. The channel's edges are HSE06's at r²SCAN's lattice, with the valence edge raised as spin–orbit coupling raises r²SCAN's. The code is our DFT code, but for the channel's lattice and spin–orbit shift and the glass's ε∞, which are VASP's.", "check_against_measurements": {"summary": "This method failed its check, against internal photoemission from one group on 12 channels and photoemission from seven groups on silicon. Between channels, a change in the insulator's conduction edge over the channel's valence edge was 0.68 eV off (root mean square), where 0.5 was allowed and predicting no change gives 0.70. A change of insulator was 0.69 eV off for electrons, against 0.64, and 0.87 for holes, against 0.92. Without silica, both were about twice as far off as predicting no change. Against internal photoemission, the conduction edges of insulators other than silica lay 0.5 eV too low on silicon, on average, and 0.5 eV too high on germanium. Barriers for holes were 0.7 eV too high on average, and Al₂O₃'s and HfO₂'s on silicon 0.9 to 2.3 eV too high. Nine of the alloy channels weren't compared, SiGe among them. The channel's gap, which the barrier for electrons subtracts, is unchecked, as are the density, the permittivity and the bonds.", "properties": {}}, "caveats": ["The potential feels no long-range field, and it sets where the ions near the interface end up, and so the interface's dipole. Melting eight pairs again in r²SCAN moved their mean barriers by up to 0.7 eV, and the standard errors leave that out.", "A stack has a gap if r²SCAN gives it over 0.3 eV at its one k-point. The others are averaged in, and the mean is unsound if they are the majority.", "By our own rule, a cell is partly crystallised if its cations' strongest Bragg peak is over half a perfect crystal's. Glassy ones have 0.15 to 0.4 of it, and some lie between.", "The hybrid's gaps of these glasses can miss those of real films by about 2 eV either way. Silica's is 9.9 eV against a measured 8.9 (Afanas'ev and Stesmans, 2000)."], "against_photoemission": "This very pair wasn't compared. In the check's Ta₂O₅ on Si, the barrier for holes is 0.53 eV above one group's measured value. Nitrogen moves the valence edge, and this design may miss by another amount.", "this_stack": {"electron_barrier_ev": 1.296, "hole_barrier_ev": 2.591, "r2scan_gap_at_one_k_point_ev": 0.717}, "mean_of_all_stacks": {"electron_barrier_ev": 1.221, "hole_barrier_ev": 2.673, "percent_with_a_gap": 100.0}, "partly_crystallised": false, "strongest_bragg_peak_of_the_cations": 0.259, "mean_atom_of_the_channel_faces": {"bonds_to_insulator_anions": 2.062, "bonds_to_insulator_cations": 0.0, "bonds_along_the_face": 0.0, "share_with_under_four_bonds": 0.0}, "largest_force_left_ev_angstrom": 0.115, "quench_ps": 14.4, "structure_from_learned_potential": {"lattice_angstrom": [[10.88, 0.0, 0.0], [0.0, 10.88, 0.0], [0.0, 0.0, 31.612]], "sites_fractional": [["Si", 0.0245, 0.0093, 0.4309], ["Si", 0.2396, 0.2208, 0.4301], ["Si", 0.986, 0.4871, 0.4312], ["Si", 0.2763, 0.7838, 0.438], ["Si", 0.4835, 0.9926, 0.4271], ["Si", 0.7716, 0.2809, 0.4318], ["Si", 0.5252, 0.5164, 0.4354], ["Si", 0.7293, 0.7262, 0.429], ["Si", 0.128, 0.3725, 0.3908], ["Si", 0.373, 0.1223, 0.3825], ["Si", 0.1297, 0.8694, 0.3877], ["Si", 0.3768, 0.628, 0.3944], ["Si", 0.6255, 0.3786, 0.3878], ["Si", 0.8737, 0.1233, 0.3924], ["Si", 0.6209, 0.8707, 0.3877], ["Si", 0.8726, 0.6199, 0.3859], ["Si", 0.9998, 0.2486, 0.3465], ["Si", 0.2467, 0.9963, 0.3424], ["Si", 0.9997, 0.7478, 0.3448], ["Si", 0.2515, 0.5029, 0.348], ["Si", 0.5019, 0.2518, 0.3441], ["Si", 0.7487, 0.0001, 0.3466], ["Si", 0.4962, 0.7468, 0.3452], ["Si", 0.7492, 0.4982, 0.3429], ["Si", 0.125, 0.125, 0.3011], ["Si", 0.375, 0.375, 0.3011], ["Si", 0.125, 0.625, 0.3011], ["Si", 0.375, 0.875, 0.3011], ["Si", 0.625, 0.125, 0.3011], ["Si", 0.875, 0.375, 0.3011], ["Si", 0.625, 0.625, 0.3011], ["Si", 0.875, 0.875, 0.3011], ["Si", 0.0, 0.0, 0.2581], ["Si", 0.25, 0.25, 0.2581], ["Si", 0.0, 0.5, 0.2581], ["Si", 0.25, 0.75, 0.2581], ["Si", 0.5, 0.0, 0.2581], ["Si", 0.75, 0.25, 0.2581], ["Si", 0.5, 0.5, 0.2581], ["Si", 0.75, 0.75, 0.2581], ["Si", 0.125, 0.375, 0.2151], ["Si", 0.375, 0.125, 0.2151], ["Si", 0.125, 0.875, 0.2151], ["Si", 0.375, 0.625, 0.2151], ["Si", 0.625, 0.375, 0.2151], ["Si", 0.875, 0.125, 0.2151], ["Si", 0.625, 0.875, 0.2151], ["Si", 0.875, 0.625, 0.2151], ["Si", 0.0, 0.25, 0.1721], ["Si", 0.25, 0.0, 0.1721], ["Si", 0.0, 0.75, 0.1721], ["Si", 0.25, 0.5, 0.1721], ["Si", 0.5, 0.25, 0.1721], ["Si", 0.75, 0.0, 0.1721], ["Si", 0.5, 0.75, 0.1721], ["Si", 0.75, 0.5, 0.1721], ["Si", 0.125, 0.125, 0.1291], ["Si", 0.375, 0.375, 0.1291], ["Si", 0.125, 0.625, 0.1291], ["Si", 0.375, 0.875, 0.1291], ["Si", 0.625, 0.125, 0.1291], ["Si", 0.875, 0.375, 0.1291], ["Si", 0.625, 0.625, 0.1291], ["Si", 0.875, 0.875, 0.1291], ["Si", 0.0047, 0.992, 0.0862], ["Si", 0.2494, 0.2518, 0.0839], ["Si", 0.0001, 0.4973, 0.0851], ["Si", 0.255, 0.7474, 0.087], ["Si", 0.4983, 0.0036, 0.083], ["Si", 0.7492, 0.25, 0.0839], ["Si", 0.5042, 0.4933, 0.0882], ["Si", 0.7453, 0.7532, 0.0862], ["Si", 0.1268, 0.3813, 0.0391], ["Si", 0.372, 0.128, 0.0374], ["Si", 0.1373, 0.8695, 0.0418], ["Si", 0.382, 0.6177, 0.0474], ["Si", 0.6147, 0.3739, 0.0397], ["Si", 0.8856, 0.1229, 0.044], ["Si", 0.623, 0.876, 0.04], ["Si", 0.8626, 0.6162, 0.0451], ["Si", 0.0287, 0.2275, 0.9988], ["Si", 0.226, 0.0155, 0.9979], ["Si", 0.9528, 0.7284, 0.9926], ["Si", 0.2686, 0.5037, 0.9986], ["Si", 0.4568, 0.284, 0.9943], ["Si", 0.7855, 0.9723, 0.0031], ["Si", 0.5137, 0.7214, 0.0028], ["Si", 0.72, 0.524, 0.9984], ["O", 0.5007, 0.2864, 0.7953], ["La", 0.9747, 0.7385, 0.5026], ["O", 0.2259, 0.8975, 0.6652], ["La", 0.972, 0.4692, 0.9198], ["O", 0.53, 0.7109, 0.7779], ["O", 0.6399, 0.9291, 0.5586], ["O", 0.2744, 0.2866, 0.8524], ["O", 0.14, 0.3313, 0.6328], ["O", 0.1026, 0.712, 0.5832], ["O", 0.4291, 0.4748, 0.8677], ["O", 0.8093, 0.5572, 0.5322], ["O", 0.4124, 0.7517, 0.9662], ["O", 0.4622, 0.238, 0.5835], ["O", 0.6969, 0.1989, 0.8895], ["Ta", 0.4396, 0.9121, 0.6818], ["O", 0.1277, 0.1226, 0.9835], ["O", 0.4325, 0.5713, 0.62], ["Ta", 0.1287, 0.8608, 0.6107], ["N", 0.5152, 0.4989, 0.7272], ["La", 0.9773, 0.3679, 0.7888], ["O", 0.9552, 0.8581, 0.6379], ["O", 0.7246, 0.1903, 0.8019], ["O", 0.0624, 0.9727, 0.7455], ["O", 0.2971, 0.43, 0.5595], ["O", 0.5472, 0.0811, 0.4606], ["Ta", 0.9687, 0.9713, 0.7988], ["Ta", 0.127, 0.589, 0.7325], ["O", 0.7398, 0.7545, 0.623], ["N", 0.3667, 0.3177, 0.6577], ["Ta", 0.8695, 0.4154, 0.6877], ["O", 0.372, 0.9015, 0.4472], ["O", 0.0815, 0.9838, 0.5754], ["La", 0.4803, 0.2487, 0.8711], ["O", 0.7681, 0.0298, 0.9557], ["O", 0.3552, 0.7854, 0.8863], ["O", 0.0757, 0.8514, 0.8214], ["Ta", 0.454, 0.4694, 0.6661], ["O", 0.239, 0.7113, 0.7509], ["O", 0.7909, 0.0701, 0.6119], ["Ta", 0.8107, 0.3897, 0.5196], ["O", 0.7766, 0.4575, 0.956], ["O", 0.1817, 0.4303, 0.7794], ["O", 0.8494, 0.551, 0.6489], ["O", 0.36, 0.3936, 0.9807], ["O", 0.0377, 0.5526, 0.4726], ["O", 0.7196, 0.2674, 0.4807], ["O", 0.2912, 0.8518, 0.5824], ["La", 0.5431, 0.0839, 0.7667], ["La", 0.6218, 0.2037, 0.6384], ["O", 0.437, 0.739, 0.6932], ["O", 0.9396, 0.3138, 0.5446], ["La", 0.2077, 0.0357, 0.5121], ["O", 0.8761, 0.3881, 0.4505], ["O", 0.9612, 0.2817, 0.9564], ["O", 0.3494, 0.0204, 0.72], ["O", 0.0124, 0.6161, 0.783], ["O", 0.2434, 0.9278, 0.955], ["O", 0.364, 0.5707, 0.801], ["Ta", 0.3032, 0.298, 0.5944], ["O", 0.8029, 0.7824, 0.4678], ["Ta", 0.4657, 0.9053, 0.5713], ["N", 0.2759, 0.5141, 0.7034], ["Ta", 0.5232, 0.5928, 0.8329], ["Ta", 0.1685, 0.0329, 0.7041], ["O", 0.9685, 0.1479, 0.8024], ["Ta", 0.6122, 0.3781, 0.7579], ["O", 0.2245, 0.7541, 0.4857], ["O", 0.8929, 0.6774, 0.858], ["N", 0.0354, 0.4232, 0.7101], ["O", 0.9283, 0.6685, 0.9467], ["O", 0.9032, 0.3248, 0.8599], ["O", 0.8387, 0.2761, 0.6564], ["Ta", 0.5062, 0.8675, 0.8732], ["La", 0.7681, 0.68, 0.7818], ["N", 0.1223, 0.521, 0.8584], ["Ta", 0.7767, 0.9071, 0.5923], ["La", 0.5056, 0.2415, 0.5053], ["Ta", 0.2635, 0.4458, 0.8333], ["O", 0.128, 0.1196, 0.4412], ["O", 0.7915, 0.7419, 0.7122], ["La", 0.2964, 0.6414, 0.5496], ["O", 0.2217, 0.59, 0.9578], ["N", 0.4833, 0.9727, 0.628], ["La", 0.7994, 0.843, 0.9097], ["O", 0.2023, 0.1835, 0.5688], ["O", 0.877, 0.859, 0.9866], ["O", 0.6294, 0.6224, 0.4456], ["O", 0.5169, 0.2394, 0.9495], ["O", 0.0203, 0.9488, 0.4778], ["N", 0.6141, 0.7383, 0.8556], ["O", 0.4947, 0.0126, 0.8399], ["Ta", 0.82, 0.174, 0.8489], ["O", 0.8837, 0.8663, 0.5529], ["O", 0.3015, 0.224, 0.4769], ["Ta", 0.4065, 0.641, 0.7425], ["Ta", 0.8786, 0.7191, 0.6649], ["O", 0.0966, 0.7717, 0.0006], ["La", 0.9873, 0.1816, 0.6017], ["Ta", 0.201, 0.3505, 0.6881], ["O", 0.1945, 0.2047, 0.721], ["Ta", 0.2566, 0.7614, 0.9366], ["O", 0.8291, 0.8926, 0.784], ["O", 0.1203, 0.7466, 0.8971], ["O", 0.4115, 0.0225, 0.5338], ["O", 0.0724, 0.0845, 0.6611], ["O", 0.6064, 0.2407, 0.7189], ["O", 0.5802, 0.9523, 0.7102], ["La", 0.6419, 0.5728, 0.5852], ["O", 0.6826, 0.3622, 0.5578], ["O", 0.5947, 0.912, 0.9186], ["N", 0.7898, 0.4236, 0.7412], ["O", 0.612, 0.4234, 0.6461], ["La", 0.7348, 0.2387, 0.9616], ["O", 0.4886, 0.4487, 0.4788], ["O", 0.4915, 0.732, 0.5569], ["N", 0.6453, 0.4974, 0.8105], ["Ta", 0.0549, 0.6851, 0.8437], ["O", 0.6247, 0.6338, 0.9824], ["O", 0.0359, 0.6782, 0.6921], ["O", 0.8764, 0.0047, 0.859]]}, "structure_after_r2scan": {"lattice_angstrom": [[10.88, 0.0, 0.0], [0.0, 10.88, 0.0], [0.0, 0.0, 31.612]], "sites_fractional": [["Si", 0.0279, 0.0111, 0.4308], ["Si", 0.24, 0.2233, 0.4285], ["Si", 0.9863, 0.4921, 0.4291], ["Si", 0.279, 0.7866, 0.4381], ["Si", 0.4848, 0.9954, 0.4256], ["Si", 0.7747, 0.285, 0.4317], ["Si", 0.53, 0.5206, 0.4343], ["Si", 0.7348, 0.7279, 0.4274], ["Si", 0.129, 0.3754, 0.3903], ["Si", 0.3728, 0.1238, 0.3815], ["Si", 0.1309, 0.8702, 0.3879], ["Si", 0.3786, 0.6305, 0.3946], ["Si", 0.6274, 0.3796, 0.3874], ["Si", 0.8751, 0.1246, 0.3931], ["Si", 0.6233, 0.8724, 0.3877], ["Si", 0.8734, 0.6214, 0.384], ["Si", 0.0008, 0.2493, 0.3464], ["Si", 0.2468, 0.9964, 0.342], ["Si", 0.0016, 0.7496, 0.3442], ["Si", 0.2533, 0.5048, 0.3476], ["Si", 0.503, 0.2528, 0.3437], ["Si", 0.7501, 0.0015, 0.3464], ["Si", 0.4978, 0.7483, 0.3452], ["Si", 0.7496, 0.4983, 0.3421], ["Si", 0.125, 0.125, 0.3011], ["Si", 0.375, 0.375, 0.3011], ["Si", 0.125, 0.625, 0.3011], ["Si", 0.375, 0.875, 0.3011], ["Si", 0.625, 0.125, 0.3011], ["Si", 0.875, 0.375, 0.3011], ["Si", 0.625, 0.625, 0.3011], ["Si", 0.875, 0.875, 0.3011], ["Si", 0.0, 0.0, 0.2581], ["Si", 0.25, 0.25, 0.2581], ["Si", 0.0, 0.5, 0.2581], ["Si", 0.25, 0.75, 0.2581], ["Si", 0.5, 0.0, 0.2581], ["Si", 0.75, 0.25, 0.2581], ["Si", 0.5, 0.5, 0.2581], ["Si", 0.75, 0.75, 0.2581], ["Si", 0.125, 0.375, 0.2151], ["Si", 0.375, 0.125, 0.2151], ["Si", 0.125, 0.875, 0.2151], ["Si", 0.375, 0.625, 0.2151], ["Si", 0.625, 0.375, 0.2151], ["Si", 0.875, 0.125, 0.2151], ["Si", 0.625, 0.875, 0.2151], ["Si", 0.875, 0.625, 0.2151], ["Si", 0.0, 0.25, 0.1721], ["Si", 0.25, 0.0, 0.1721], ["Si", 0.0, 0.75, 0.1721], ["Si", 0.25, 0.5, 0.1721], ["Si", 0.5, 0.25, 0.1721], ["Si", 0.75, 0.0, 0.1721], ["Si", 0.5, 0.75, 0.1721], ["Si", 0.75, 0.5, 0.1721], ["Si", 0.125, 0.125, 0.1291], ["Si", 0.375, 0.375, 0.1291], ["Si", 0.125, 0.625, 0.1291], ["Si", 0.375, 0.875, 0.1291], ["Si", 0.625, 0.125, 0.1291], ["Si", 0.875, 0.375, 0.1291], ["Si", 0.625, 0.625, 0.1291], ["Si", 0.875, 0.875, 0.1291], ["Si", 0.0019, 0.9946, 0.0859], ["Si", 0.249, 0.2532, 0.0838], ["Si", 0.9989, 0.4988, 0.0851], ["Si", 0.2527, 0.7502, 0.0874], ["Si", 0.4972, 0.0056, 0.083], ["Si", 0.7475, 0.252, 0.0842], ["Si", 0.5016, 0.4962, 0.0879], ["Si", 0.744, 0.7549, 0.0862], ["Si", 0.1279, 0.3851, 0.0393], ["Si", 0.3716, 0.1311, 0.037], ["Si", 0.1358, 0.8737, 0.0427], ["Si", 0.3809, 0.6242, 0.0474], ["Si", 0.6149, 0.3762, 0.0398], ["Si", 0.8842, 0.1291, 0.0438], ["Si", 0.6232, 0.8803, 0.0399], ["Si", 0.8613, 0.6185, 0.0457], ["Si", 0.028, 0.2338, 0.9982], ["Si", 0.2229, 0.0192, 0.998], ["Si", 0.9499, 0.7337, 0.9935], ["Si", 0.2706, 0.5081, 0.9986], ["Si", 0.4591, 0.2871, 0.994], ["Si", 0.7847, 0.9792, 0.0026], ["Si", 0.5144, 0.7266, 0.0023], ["Si", 0.7206, 0.5266, 0.9984], ["O", 0.5153, 0.2875, 0.7953], ["La", 0.9799, 0.7427, 0.5036], ["O", 0.2474, 0.9185, 0.6643], ["La", 0.9757, 0.4822, 0.9161], ["O", 0.5298, 0.7123, 0.7767], ["O", 0.6471, 0.9477, 0.551], ["O", 0.2787, 0.2928, 0.8477], ["O", 0.1508, 0.3585, 0.6294], ["O", 0.1183, 0.7275, 0.5865], ["O", 0.4308, 0.4833, 0.8659], ["O", 0.8161, 0.5612, 0.5322], ["O", 0.4185, 0.7582, 0.9649], ["O", 0.4677, 0.25, 0.5794], ["O", 0.7015, 0.2092, 0.8863], ["Ta", 0.4532, 0.9268, 0.6797], ["O", 0.1242, 0.1255, 0.9831], ["O", 0.442, 0.5798, 0.6184], ["Ta", 0.1406, 0.8796, 0.6123], ["N", 0.5247, 0.5035, 0.7266], ["La", 0.9744, 0.3735, 0.7833], ["O", 0.9773, 0.8722, 0.642], ["O", 0.7465, 0.2053, 0.7988], ["O", 0.0818, 0.9917, 0.7464], ["O", 0.3027, 0.4438, 0.5567], ["O", 0.5524, 0.0876, 0.457], ["Ta", 0.9837, 0.981, 0.7977], ["Ta", 0.1367, 0.5827, 0.7308], ["O", 0.7519, 0.7738, 0.6218], ["N", 0.3777, 0.3216, 0.6549], ["Ta", 0.8676, 0.4289, 0.6845], ["O", 0.3745, 0.9049, 0.4468], ["O", 0.0858, 0.9978, 0.5759], ["La", 0.4842, 0.2561, 0.8678], ["O", 0.7709, 0.037, 0.9555], ["O", 0.362, 0.7926, 0.8855], ["O", 0.0849, 0.8642, 0.8241], ["Ta", 0.4556, 0.4792, 0.6661], ["O", 0.2404, 0.7044, 0.7603], ["O", 0.7995, 0.0835, 0.6088], ["Ta", 0.8144, 0.393, 0.5202], ["O", 0.7777, 0.465, 0.9557], ["O", 0.1797, 0.4439, 0.7766], ["O", 0.8598, 0.5648, 0.6441], ["O", 0.3616, 0.3972, 0.9814], ["O", 0.0379, 0.563, 0.4694], ["O", 0.724, 0.2719, 0.4809], ["O", 0.3003, 0.8754, 0.5798], ["La", 0.5636, 0.0895, 0.7648], ["La", 0.6248, 0.2229, 0.6337], ["O", 0.4396, 0.7574, 0.693], ["O", 0.946, 0.3178, 0.5432], ["La", 0.2125, 0.0428, 0.5136], ["O", 0.878, 0.3935, 0.449], ["O", 0.9654, 0.2928, 0.9561], ["O", 0.3701, 0.0401, 0.7183], ["O", 0.0068, 0.6253, 0.783], ["O", 0.2435, 0.9323, 0.9554], ["O", 0.3817, 0.5528, 0.7956], ["Ta", 0.3092, 0.3131, 0.5927], ["O", 0.8144, 0.7841, 0.465], ["Ta", 0.4756, 0.9199, 0.5688], ["N", 0.2915, 0.5338, 0.6991], ["Ta", 0.5289, 0.6007, 0.83], ["Ta", 0.189, 0.0559, 0.705], ["O", 0.9841, 0.1562, 0.8048], ["Ta", 0.6204, 0.3869, 0.7565], ["O", 0.2298, 0.7563, 0.486], ["O", 0.9024, 0.6813, 0.8589], ["N", 0.0302, 0.4174, 0.7071], ["O", 0.9301, 0.6765, 0.9471], ["O", 0.9131, 0.3354, 0.86], ["O", 0.8423, 0.287, 0.6542], ["Ta", 0.5131, 0.8756, 0.8716], ["La", 0.7689, 0.6899, 0.7781], ["N", 0.1333, 0.5345, 0.8575], ["Ta", 0.7743, 0.9236, 0.5886], ["La", 0.5066, 0.2454, 0.503], ["Ta", 0.2697, 0.4533, 0.8307], ["O", 0.1302, 0.1221, 0.4403], ["O", 0.8011, 0.7508, 0.7098], ["La", 0.3078, 0.6537, 0.5527], ["O", 0.225, 0.5943, 0.9581], ["N", 0.5064, 0.9831, 0.6254], ["La", 0.806, 0.8496, 0.9062], ["O", 0.209, 0.196, 0.5679], ["O", 0.8754, 0.8643, 0.9884], ["O", 0.6348, 0.6256, 0.4449], ["O", 0.5175, 0.2439, 0.949], ["O", 0.0268, 0.9513, 0.4777], ["N", 0.6226, 0.7502, 0.8527], ["O", 0.5048, 0.0221, 0.8389], ["Ta", 0.8322, 0.1845, 0.8477], ["O", 0.8914, 0.8757, 0.5536], ["O", 0.303, 0.2306, 0.475], ["Ta", 0.4008, 0.646, 0.738], ["Ta", 0.8927, 0.7315, 0.6632], ["O", 0.0925, 0.7758, 0.0031], ["La", 0.9969, 0.197, 0.603], ["Ta", 0.2094, 0.3695, 0.6864], ["O", 0.2113, 0.2238, 0.722], ["Ta", 0.259, 0.767, 0.9344], ["O", 0.8443, 0.9035, 0.7818], ["O", 0.127, 0.7528, 0.8971], ["O", 0.419, 0.0363, 0.5305], ["O", 0.0958, 0.1019, 0.6603], ["O", 0.6154, 0.2489, 0.7179], ["O", 0.5949, 0.9582, 0.7092], ["La", 0.6567, 0.581, 0.5885], ["O", 0.6924, 0.3658, 0.5605], ["O", 0.6033, 0.9156, 0.9173], ["N", 0.7935, 0.4407, 0.7397], ["O", 0.6234, 0.4391, 0.6467], ["La", 0.7374, 0.2462, 0.9575], ["O", 0.4936, 0.4528, 0.4775], ["O", 0.5017, 0.7472, 0.5576], ["N", 0.6539, 0.505, 0.8104], ["Ta", 0.0591, 0.6906, 0.8384], ["O", 0.6234, 0.6351, 0.9835], ["O", 0.0435, 0.6762, 0.6911], ["O", 0.8799, 0.0134, 0.8587]]}, "definitions": "The barrier for holes is the channel's valence edge less the insulator's, and that for electrons is the insulator's conduction edge less the channel's. By our own rule, the glass's valence edge passes over one filled level for every 20 anions, which in oxides usually puts it 0.2 to 0.7 eV under the highest, and with nitrogen can put it further. Its conduction edge passes over up to as many empty levels that are spread over fewer than ten atoms.", "run_times": ["r²SCAN and HSE06 on the channel's crystal in our DFT code (8 atoms): 26 s on 16 vCPUs (Intel Xeon).", "melt, quench and vibrations of the glass with PET-MAD, 6 runs (96 atoms): 1,421 to 2,317 s each on 4 vCPUs (AMD EPYC).", "r²SCAN relaxation of the glass in our DFT code, 6 runs (96 atoms): 282 to 469 s each on 16 vCPUs (AMD EPYC, Intel Xeon).", "levels of the glass in our DFT code, once with HSE06 and twice with dielectric-dependent PBE0, 6 runs (96 atoms): 213 to 388 s each on 16 vCPUs (AMD EPYC).", "melt and quench of the insulator on the channel with PET-MAD, 10 runs (208 atoms): 756 to 1,163 s each on 16 vCPUs (AMD EPYC).", "r²SCAN relaxation of the stack in our DFT code, 10 runs (208 atoms): 144 to 258 s each on 16 vCPUs (AMD EPYC, Intel Xeon)."]}